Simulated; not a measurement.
{"formula": "BiIn2Se4", "space_group": "P4/nnc", "property": "point defect", "of": {"defect": "F on Se's site"}, "method": {"name": "HSE06 supercell at one k-point, with the atoms held where r²SCAN+rVV10 left them after a search in PBEsol, and corrected for its size", "program": "VASP 6.6.1, with our DFT code for the band gap and the permittivities, and pydefect 0.10.1 for the correction"}, "notes": ["Charges from +1 to −1 were calculated, in a supercell of 56 atoms whose images lie 11.1 Å apart. There, at one mean-value k-point, away from Γ, VASP relaxed eleven defect structures with PBEsol, and then, with r²SCAN+rVV10, the best at each charge that the defect held. A relaxation stops, often at its first step in the second functional, once it is predicted to gain under 4 meV more in the first or 8 meV in the second, and that gain is counted. One that runs out of steps may have up to 50 meV left. The size correction (after Kumagai and Oba) uses a static permittivity of 10.6 to 19.8 by axis.", "Only the nearest neighbours are listed, so longer bonds may be left out.", "The remaining notes are on the crystal's structure and ground state.", "Without spin–orbit coupling, the gap in r²SCAN+rVV10 of a compound of Pb, Bi or Po can be far wider than the real one, as it is in PbTe and Bi₂Te₃.", "With spin–orbit coupling a gap in r²SCAN+rVV10 is usually too narrow, so it needn't be nearer the real one than the gap without."], "caution": "The crystal's structure or ground state is in some doubt; see the notes after the results.", "values": {"host_band_gap_eV": 2.29, "stable_charges": [1, -1], "transition_levels": [{"charges": "+1/-1", "above_valence_band_eV": 1.57, "below_conduction_band_eV": 0.72}]}, "structure": {"origin_choice": 2, "cell": {"a": 7.837, "c": 13.611}, "sites": [["Bi", "4e", 0.25, 0.25, 0.1322], ["In", "4c", 0.25, 0.75, 0.75], ["In", "4d", 0.25, 0.75, 0], ["Se", "16k", 0.064, 0.5789, 0.1257]], "relaxed_in": "r²SCAN+rVV10", "starting_structure": "a guess, made by putting other elements into another crystal's structure, and relaxing or resizing it with learned potentials"}, "ground_state": {"method": "r²SCAN+rVV10", "program": "our DFT code", "energy_above_hull_meV_per_atom": 0, "magnetic_order": "none"}, "notes_on_the_results": {"notes": ["VASP then ran HSE06 on four of the defect's structures and on the perfect cell, with the atoms held. Those are the states that were stable in r²SCAN or might become so, and the hybrid hasn't tested any other charge. The valence-band top is the perfect cell's highest level, moved by r²SCAN's step from its k-point to the true top, and the gap of 2.3 eV is HSE06's by our DFT code. These values leave out spin–orbit coupling, which narrows the ground state's gap by 0.46 eV.", "As the Fermi level rises through the gap, the defect's charge goes from +1 to −1. (+1/−1) lies 1.57 eV above the valence-band top and 0.72 eV below the conduction-band bottom. It takes more than one electron at once (negative U), and there the charge 0 lies 0.27 eV higher.", "Counting from the valence-band top, the study from r²SCAN+rVV10's energies, in the same gap, has (+1/−1) at 1.45 eV.", "At a charge of +1, it has 2 In at 2.21 Å and 1 Bi at 2.96 Å, where Se had 2 In at 2.61 Å and 1 Bi at 2.96 Å, and lies 1.0 Å off the site. At a charge of −1, it has 2 In at 2.12 to 2.78 Å and 1 Bi at 2.50 Å, where Se had 2 In at 2.61 Å and 1 Bi at 2.96 Å, and lies 1.3 Å off the site, and one In atom has moved 0.8 Å towards the defect's site.", "The remaining notes are on the crystal's structure and ground state.", "The ground state's band edges weren't searched for again with spin–orbit coupling, so its gap with that may be too wide."], "on_the_method": {"known_error": "Twenty donors' levels were 0.13 eV from measured ones on average, but the eight deeper than 0.1 eV were 0.3 off and the worst 1.2."}}, "run_times": {"this_property": ["Our DFT code, r²SCAN single point (28 atoms, 18 k-points): 26 s on 4 vCPUs (AMD EPYC).", "Our DFT code, r²SCAN single point (28 atoms, 75 k-points): 13 s on 16 vCPUs (AMD EPYC).", "Our DFT code, r²SCAN single point with band energies, 3 runs (28 atoms, 18 k-points): from 14 s (bands at 16 k-points) to 36 s (bands at 17 k-points) on 16 vCPUs (AMD EPYC), summing to 68 s.", "Our DFT code, HSE06 single point with band energies (28 atoms, 18 k-points, bands at 2 k-points): 4.2 min on 32 vCPUs (AMD EPYC).", "Our DFT code, r²SCAN single point with band energies (28 atoms, 32 k-points, bands at 4 k-points): 14 s on 16 vCPUs (AMD EPYC).", "Our DFT code, r²SCAN DFPT Γ-point phonons, permittivity and Born charges with their ground state (28 atoms, 16 k-points, further k-points of its own for the field's response): 2.0 min on 16 vCPUs (AMD EPYC).", "pydefect, finite-size charge corrections, 27 runs: 2 to 5 s each on 4 vCPUs, summing to 72 s.", "Its runs, timed or not, include those on the perfect crystal, and the semilocal search for the defect's structures."]}}